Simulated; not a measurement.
{"formula": "CoO2", "space_group": "C2/m", "property": "electric field gradients and quadrupole couplings", "method": {"name": "r²SCAN+U+rVV10 (U = 2.3 eV on Co)", "program": "dft", "known_error": "In our tests on 74 crystals, none a known magnet or with a U, 83 quadrupole couplings lay typically 10% from the measured ones, but small ones can be far off, and in four salts with nearly degenerate d orbitals Fe's Mössbauer splittings were mostly 1.6 to 3 times too large."}, "notes": ["The gradients are for atoms at rest. Vzz is the tensor's principal value of largest size. A coupling is the size of eQVzz/h, for the isotope's tabulated quadrupole moment Q (Stone, IAEA, INDC(NDS)-0833, 2021). A site's number counts its element's sites in the structure's order.", "The gradients are those of the magnetic state, whose order, uneven filling of the orbitals or slight distortion can give a site a gradient or an asymmetry that the structure's symmetry forbids. Where it makes a site's atoms differ, the largest is given. An NQR line leaves out the hyperfine field of that order, which would split it.", "The remaining notes are on the crystal's structure and ground state.", "In our tests on oxides, the gap in r²SCAN with a U missed measured ones by 0.5 eV on average, and was about as often too wide as too narrow.", "r²SCAN+U+rVV10 can choose the wrong magnetic order, or give one to a crystal that really has none.", "With a U, an order of the d orbitals can distort a crystal far more than it really does."], "caution": "Some of these results are doubtful; see the notes after them.", "structure": {"cell": {"a": 4.896, "b": 2.781, "c": 8.855, "beta": 101.05}, "sites": [["Co", "2a", 0, 0, 0], ["Co", "2d", 0, 0.5, 0.5], ["O", "4i", 0.1302, 0, 0.3929], ["O", "4i", 0.2955, 0, 0.8929]], "relaxed_in": "r²SCAN+U+rVV10 (U = 2.3 eV on Co)", "starting_structure": "a calculated one from the Materials Project"}, "values": {"sites": {"Co1": {"Vzz_1e21_V_per_m2": 12.4, "asymmetry": 0.8, "Vzz_axis": "at 58° to its shortest bond (to O)", "isotope": "59Co", "quadrupole_coupling_size_MHz": 126, "highest_NQR_line_MHz": 25.2}, "Co2": {"Vzz_1e21_V_per_m2": 12.3, "asymmetry": 0.84, "Vzz_axis": "at 57° to its shortest bond (to O)", "isotope": "59Co", "quadrupole_coupling_size_MHz": 125, "highest_NQR_line_MHz": 24.8}, "O1": {"Vzz_1e21_V_per_m2": -2.6, "asymmetry": 0.01, "isotope": "17O", "quadrupole_coupling_size_MHz": 1.61, "highest_NQR_line_MHz": 0.483}, "O2": {"Vzz_1e21_V_per_m2": -2.55, "asymmetry": 0.0, "isotope": "17O", "quadrupole_coupling_size_MHz": 1.58, "highest_NQR_line_MHz": 0.474}}}, "ground_state": {"method": "r²SCAN+U+rVV10", "program": "dft", "energy_above_hull_meV_per_atom": 200, "magnetic_order": "antiferromagnetic"}, "notes_on_the_results": {"notes": ["By Löwdin's projections, Co1's d orbitals hold 7.06 electrons, and dxy + dx²−y² − (dxz + dyz)/2 − dz² is +0.33, with z along the axis of Vzz; Co2's d orbitals hold 7.06 electrons, and dxy + dx²−y² − (dxz + dyz)/2 − dz² is +0.33, with z along the axis of Vzz. These counts move charge from anions to cations, so they compare only between sites with like neighbours, and to about 0.03 electron. A positive imbalance makes Vzz more positive, but uneven p orbitals, which aren't counted, often outweigh it.", "Where the asymmetry is near 1, Vzz's sign and axis say little.", "The remaining notes are on the crystal's structure and ground state.", "The crystal's structure is within 0.1 Å of space group R-3m.", "The crystal's relaxation began in space group C2/c with 6 atoms in the primitive cell, and didn't keep that symmetry.", "Another structure of this formula, one from our own calculations in space group Pnnm, lies 85 meV per atom below the crystal.", "Another structure of this formula, in space group C2/m, lies 52 meV per atom below the crystal.", "The electrons with a U may settle in several states, and this is the lowest that a search found in this cell."]}, "run_times": {"this_property": ["r²SCAN+U+rVV10 single point with electric field gradients (12 atoms, 360 k-points, spin-polarised): 65 s on 16 vCPUs (AMD EPYC).", "r²SCAN+U+rVV10 single point (12 atoms, 360 k-points, spin-polarised): 81 s on 16 vCPUs (AMD EPYC).", "Together these used 39 vCPU-minutes."]}}